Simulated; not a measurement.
{"formula": "PbIn2CrF8", "space_group": "P-1", "property": "relaxed structure and formation energy", "method": {"name": "r²SCAN+U (U = 1 eV on Cr)", "program": "dft", "known_error": "On oxides and halides with a U in our tests, it missed measured formation enthalpies by 0.03 eV per atom and volumes by 1% on average. Its competing phases and elements may have used any of our builds. Put on one zero, their energies agreed within 0.13 meV per atom in nine of ten, but about one magnetic run in fifty ended in another state."}, "notes": ["A learned potential took the relaxation's first steps, and DFT finished it. No distortion of lower symmetry was looked for, except any that an order of spins or orbitals brings, so the crystal may be unstable against one.", "The values with spin–orbit coupling rest on a further run, with no atom moved and the spins started along c. All the others leave it out. In our tests on four compounds of Pb, formation energies lay 0.12 eV per atom below measured enthalpies on average without the coupling, and 0.03 below with it.", "The hull is built from a list of measured and predicted phases of these elements, in the same method. Most of those were relaxed by a learned potential and then loosely by DFT, which in a few left the potential's cell as it was.", "The energies of the metals with a U, and of O₂, F₂ and Cl₂, each have a shift that is fitted to measured formation enthalpies.", "In our tests on fluorides of Cr and Co, the method favoured the metal's higher valence by about 0.2 eV per metal atom, which bears on the energy above the hull.", "A label such as F1 counts that element's sites, in the structure's order.", "The formation energy is relative to fcc Pb, tetragonal In, Cr's fitted energy and F₂'s fitted energy.", "Our list of phases has no other structure of this formula, so none was compared.", "In our tests on five chlorides and bromides, the gap in r²SCAN with a U was up to 1.5 eV too narrow. We have tested no fluoride, whose gap may be several eV too narrow.", "r²SCAN+U can choose the wrong magnetic order, or give one to a crystal that really has none."], "caution": "Some of these results are doubtful; see the notes after them.", "values": {"formation_energy_eV_per_atom": -2.535, "energy_above_hull_meV_per_atom": 78, "band_gap_eV": 1.95, "gap_is_direct": false, "least_direct_gap_eV": 2.07, "density_g_per_cm3": 5.73, "volume_Å3_per_atom": 15.47, "magnetic_order": "ferromagnetic", "kind_of_order_is_decided_in_this_method": false, "net_moment_μB_per_formula_unit": 4.0, "formation_energy_with_spin_orbit_eV_per_atom": -2.502, "band_gap_with_spin_orbit_eV": 1.89, "dimensions_of_bonding": 3, "is_polar": false, "nearest_neighbours_Å": {"Cr–F": 1.95, "In–F": 2.13, "Pb–F": 2.44}, "neighbours": {"Pb": "8 F at 2.44 to 2.76 Å", "In": "5 F at 2.13 to 2.28 Å and 1 In at 2.84 Å", "Cr": "6 F (2 at 1.95, 2 at 1.98 and 2 at 2.70 Å) [CrF₄ square]", "F1 and F2": "1 Cr at 1.95 to 1.98 Å, 1 In at 2.20 to 2.25 Å and 1 Pb at 2.46 to 2.60 Å", "F3": "1 In at 2.13 Å, 1 Pb at 2.44 Å and 1 Cr at 2.70 Å", "F4": "2 In at 2.18 and 2.28 Å (113° apart) and 1 Pb at 2.76 Å"}, "shortest_distances_of_other_pairs_Å": {"Pb–Cr": 3.21, "In–Cr": 3.81}, "lowest_mixture_of_other_formulas": [{"formula": "Pb5Cr3F19", "space_group": "I4cm", "share_of_atoms": 0.45, "formation_energy_eV_per_atom": -2.813}, {"formula": "InF2", "space_group": "C2/c", "share_of_atoms": 0.325, "formation_energy_eV_per_atom": -2.512, "structure_is_from": "Alexandria"}, {"formula": "InCrF4", "space_group": "C2/c", "share_of_atoms": 0.2, "formation_energy_eV_per_atom": -2.658, "structure_is_from": "Alexandria"}, {"formula": "In", "share_of_atoms": 0.025}], "energy_above_that_mixture_meV_per_atom": 78}, "structure": {"cell": {"a": 5.252, "b": 5.513, "c": 6.429, "alpha": 91.87, "beta": 93.02, "gamma": 92.4}, "sites": [["Pb", "1a", 0, 0, 0], ["In", "2i", 0.459, 0.5404, 0.715], ["Cr", "1b", 0, 0, 0.5], ["F", "2i", 0.1034, 0.7358, 0.6745], ["F", "2i", 0.1671, 0.2302, 0.7117], ["F", "2i", 0.3703, 0.1039, 0.2363], ["F", "2i", 0.3026, 0.6051, 0.0356]], "relaxed_in": "r²SCAN+U (U = 1 eV on Cr)", "before_relaxation": {"source": "a calculated one from the Alexandria database", "space_group": "P-1", "cell": {"a": 5.588, "b": 5.679, "c": 6.418, "alpha": 91.57, "beta": 91.22, "gamma": 94.52}, "sites": [["Pb", "1a", 0, 0, 0], ["In", "2i", 0.4574, 0.5449, 0.7164], ["Cr", "1b", 0, 0, 0.5], ["F", "2i", 0.1495, 0.7652, 0.6773], ["F", "2i", 0.1515, 0.2487, 0.7113], ["F", "2i", 0.3218, 0.1196, 0.2546], ["F", "2i", 0.3262, 0.6213, 0.0392]]}}, "notes_on_the_results": {"notes": ["Another state ties with parallel spins, which are shown by convention.", "The lowest orders that were compared lie within 1 meV per magnetic atom of each other, so in this method the crystal would order only below about 10 K, if at all, unless other pairs of spins couple more strongly.", "Through its 8 F, Pb shares faces with 2 Cr, edges with 2 In, and corners with 6 In. Through its 5 F, In shares edges with 1 Pb and 1 In, and corners with 3 Pb and 3 Cr. Through its 6 F, Cr shares faces with 2 Pb, and corners with 6 In.", "The magnetic order is undecided, since the lowest states are too close to rank with confidence.", "The gap depends on the order: in r²SCAN+U and on the same k-points, another state, with opposed spins and no net moment, has a gap that is 0.11 eV wider.", "Occupations of the d shells' natural orbitals, out of 1 for each spin, with U = 1 eV on Cr: Cr, majority 0.99 × 2, 0.98, 0.93, 0.19 and minority 0.14, 0.06, 0.05, 0.04, 0.03.", "The electrons with a U may settle in several states, and this is the lowest that a search found in this cell.", "The band gap is indirect, from the zone-boundary point k = (0.5, −0.5, 0) to the zone-boundary point k = (0, 0.5, −0.5). Both edges of the gap belong to the majority spin. The least direct gap within one spin lies at the zone-boundary point k = (0, 0.5, −0.5). Here k is in the reciprocal axes of the conventional cell."]}, "run_times": {"relaxation_and_ground_state": ["The learned potential PET-OMat, first guess at the structure, which DFT may not use (12 atoms): 9 s on 4 vCPUs (AMD EPYC).", "r²SCAN+U single point, 7 runs (12 atoms, spin-polarised): from 16 s (36 k-points, light settings) to 28 s (32 k-points, light settings) on 4 vCPUs (Intel Xeon), summing to 2.7 min.", "r²SCAN+U single point, 17 runs (spin-polarised): from 7 s (24 atoms, 16 k-points, light settings) to 44 s (24 atoms, 112 k-points) on 16 vCPUs, summing to 4.8 min.", "r²SCAN+U search for the lowest filling of the orbitals, 2 runs (12 atoms, spin-polarised, light settings): 17 s (16 k-points) and 18 s (18 k-points) on 4 vCPUs (Intel Xeon).", "r²SCAN+U relaxation, 4 runs (spin-polarised): from 10 s (12 atoms, 48 k-points, 2 steps) to 44 s (24 atoms, 24 k-points, 9 steps) on 16 vCPUs (Intel Xeon), summing to 1.7 min.", "r²SCAN+U single point with band energies, 3 runs (12 atoms, 224 k-points, spin-polarised): from 17 s (bands at 81 k-points) to 30 s (bands at 190 k-points) on 16 vCPUs, summing to 70 s.", "r²SCAN+U single point with band energies (12 atoms, 36 k-points, bands at 15 k-points, spin-polarised): 26 s on 4 vCPUs (Intel Xeon).", "r²SCAN+U+SOC single point with band energies (12 atoms, 36 k-points, bands at 15 k-points): 20 s on 16 vCPUs (Intel Xeon).", "Together these used 2.4 vCPU-hours."]}}